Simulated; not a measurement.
{"formula": "LaSiBO5", "space_group": "P3_1", "property": "vacancy", "of": {"defect": "B vacancy", "charge": 0}, "method": {"name": "r²SCAN supercell, relaxed in a fixed cell", "program": "dft", "known_error": "In 25 pure metals the vacancy's energy was 0.3 eV from the measured one on average and up to 1.1 eV off, and five vacancies other than O's in compounds with a gap were 0.2 to 1.1 eV too low; no alloy or metallic compound was checked, and of magnetic compounds only two oxides, whose O vacancies were 0.3 and 0.9 eV too high."}, "notes": ["Only the neutral defect was calculated, though in a crystal with a gap a charged one may cost less.", "The remaining notes are on the crystal's structure and ground state.", "The gap in r²SCAN is typically 20 to 30% too narrow, by our tests."], "caution": "The crystal's structure or ground state is in some doubt; see the notes after the results.", "values": {"formation_energy_with_its_atom_put_in_its_element_eV": null, "element_as": null, "change_of_net_moment_muB": null}, "structure": {"cell": {"a": 6.89, "c": 6.738}, "sites": [["La", "3a", -0.0008, 0.4093, 0], ["Si", "3a", -0.002, 0.4135, 0.5016], ["B", "3a", 0.1011, 0.1133, 0.3123], ["O", "3a", -0.0513, 0.9476, 0.4518], ["O", "3a", 0.1348, 0.6068, 0.6611], ["O", "3a", 0.1532, 0.3465, 0.361], ["O", "3a", 0.3324, 0.1414, 0.3137], ["O", "3a", 0.5458, 0.3987, 0.6716]], "relaxed_in": "r²SCAN", "starting_structure": "a measured one from the Crystallography Open Database"}, "ground_state": {"method": "r²SCAN", "program": "dft", "energy_above_hull_meV_per_atom": 0, "magnetic_order": "none"}, "notes_on_the_results": {"notes": ["Its energy isn't settled. Of the 30 atoms over 5.0 Å away, it moves 2 by more than the 0.5 Å that is allowed. The largest such move is O's 0.72 Å, so the supercell may be too small for it, or the crystal unstable. In a supercell of 72 atoms that repeats every 9.6 Å, the calculation gave 9.16 eV for the vacancy, against α-rhombohedral B (space group R-3m). The cell's net moment changed by 1.00 μB. A lone vacancy's energy in this crystal may be very different, so nothing here counts as a value. A learned potential (PET-OMat) gave DFT its first guess. Eight further starting structures for DFT had a new bond between two of the vacancy's anions, or one anion moved into the empty site. Those gave no clearly lower form.", "The remaining notes are on the crystal's structure and ground state.", "The crystal's relaxation moved far from the starting structure."]}, "run_times": {"this_property": ["The learned potential PET-OMat, relaxations of a supercell with a vacancy (71 atoms, 1 defect position): 1.9 min on 16 vCPUs (AMD EPYC).", "r²SCAN relaxation in a fixed cell, 21 runs (9 k-points): from 28 s (72 atoms, 8 steps) to 2.1 min (71 atoms, spin-polarised, 20 steps) on 16 vCPUs (AMD EPYC), summing to 20 min.", "r²SCAN single point, 22 runs (71 atoms, spin-polarised): from 15 s (9 k-points) to 58 s (3×3×3 k-mesh) on 16 vCPUs (AMD EPYC), summing to 10 min.", "r²SCAN single point (24 atoms, 81 k-points): 17 s on 4 vCPUs (AMD EPYC).", "r²SCAN single point (24 atoms, 3×3×3 k-mesh): 14 s on 4 vCPUs (Intel Xeon Platinum 8488C).", "Together these used 8.7 vCPU-hours.", "Its runs, timed or not, include those on the perfect crystal, but not any shared ones behind its element's energy."]}}